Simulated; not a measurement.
{"formula": "C14H14CoN2O4", "space_group": "P-1", "property": "effective masses", "method": {"name": "r²SCAN+rVV10 without spin–orbit coupling or phonons, as the bare bands' conductivity masses, averaged over each edge's carriers at 300 K", "program": "The DFT code and BoltzTraP2 26.3.1", "known_error": "We have no test on magnets or on bands as narrow as its holes', whose masses depend strongly on the functional, and whose real carriers often hop as small polarons."}, "notes": ["A carrier's mass is the harmonic mean over directions.", "The distance to the next band is the least at one k-point, among the states within 0.1 eV of the edge.", "The moments are held in their order, which a real crystal may have lost at 300 K. Another order, even of nearly the same energy, can halve or double a heavy mass.", "Values are capped at 50 mₑ. A heavier mass is only rough, and the interpolation's noise can make it far too light.", "The remaining notes are on the crystal's structure and ground state.", "Without a U, the gap in r²SCAN+rVV10 of a compound with moments on an open d shell can be several times too narrow.", "r²SCAN+rVV10 can choose the wrong magnetic order, or give one to a crystal that really has none."], "caution": "Some of these results are doubtful; see the notes after them.", "values": {"electron_mass_mₑ": 2.7, "electron_masses_by_direction_mₑ": {"at 2° from [011]": 1.2, "at 10° from the normal to the bc plane": 4.8, "at 13° from [01−1]": 14}, "electron_density_of_states_mass_mₑ": 3.0, "effective_density_of_conduction_states_at_300_K_per_cm3": 1.3e+20, "distance_to_the_next_conduction_band_of_its_spin_eV": 0.06, "hole_mass_mₑ": "over 50", "hole_masses_by_direction_mₑ": {"along c": "over 50", "at 21° from the normal to the ac plane": "over 50", "at 21° from [1−10]": "over 50"}, "hole_density_of_states_mass_mₑ": 18, "effective_density_of_valence_states_at_300_K_per_cm3": 1.9e+21, "distance_to_the_next_valence_band_of_its_spin_eV": 0.02}, "structure": {"cell": {"a": 7.8, "b": 8.944, "c": 10.484, "alpha": 109.18, "beta": 99.83, "gamma": 99.99}, "sites": [["N", "2i", 0.158, 0.176, 0.3344], ["N", "2i", 0.1712, 0.7969, 0.9698], ["H", "2i", -0.0183, 0.6262, 0.9964], ["H", "2i", 0.0382, 0.5951, 0.2235], ["H", "2i", 0.0323, 0.9752, 0.6209], ["H", "2i", 0.0439, 0.7678, 0.4014], ["H", "2i", 0.3131, 0.3641, 0.8852], ["H", "2i", 0.3418, 0.3474, 0.3042], ["H", "2i", 0.3489, 0.5725, 0.5186], ["H", "2i", 0.3647, 0.7453, 0.7034], ["H", "2i", 0.3655, 0.9449, 0.9227], ["H", "2i", 0.3454, 0.1199, 0.6165], ["H", "2i", 0.4199, 0.4162, 0.0649], ["H", "2i", 0.4777, 0.2657, 0.9339], ["H", "2i", 0.4888, 0.8356, 0.4731], ["H", "2i", 0.4927, 0.6897, 0.3137], ["Co", "2i", 0.1672, 0.984, 0.155], ["C", "2i", 0.0458, 0.266, 0.5387], ["C", "2i", 0.0513, 0.148, 0.4159], ["C", "2i", 0.0534, 0.5227, 0.8031], ["C", "2i", 0.0635, 0.6466, 0.927], ["C", "2i", 0.1559, 0.4239, 0.5826], ["C", "2i", 0.1607, 0.5523, 0.7153], ["C", "2i", 0.2261, 0.1855, 0.9717], ["C", "2i", 0.2604, 0.3279, 0.3741], ["C", "2i", 0.2629, 0.4531, 0.4948], ["C", "2i", 0.2749, 0.7084, 0.7615], ["C", "2i", 0.2762, 0.8247, 0.8873], ["C", "2i", 0.3669, 0.3178, 0.9633], ["C", "2i", 0.388, 0.887, 0.293], ["C", "2i", 0.4844, 0.1793, 0.6287], ["O", "2i", 0.0948, 0.1108, 0.8674], ["O", "2i", 0.2215, 0.8452, 0.2845], ["O", "2i", 0.2499, 0.1572, 0.0824], ["O", "2i", 0.4446, 0.9816, 0.2343]], "relaxed_in": "r²SCAN+rVV10", "starting_structure": "a measured one from the Crystallography Open Database"}, "ground_state": {"method": "r²SCAN+rVV10", "program": "dft", "energy_above_hull_meV_per_atom": 165, "magnetic_order": "antiferromagnetic"}, "notes_on_the_results": {"notes": ["Holes: 550 mₑ along c, 26000 at 21° from the normal to the ac plane and 90000 at 21° from [1−10], with a harmonic mean of 1600. Their density-of-states mass, with all bands and valleys, is 17.8 mₑ. At the edge's own wavevector, the next band of its spin lies 0.03 eV lower. Among the states within 0.1 eV of the edge, that vertical distance falls to about 0.02 eV.", "HSE06 puts a band edge in another valley, so the masses may differ from these.", "The gap of these bands, 1.21 eV, is well under HSE06's, 2.91, but HSE06 can overstate the gaps of such compounds, so either may be the nearer.", "The magnetic cell is twice as large as the crystal's primitive cell. That folds the bands, so the next band can be the same one, brought from another wavevector.", "The remaining notes are on the crystal's structure and ground state.", "Its volume ends 5% smaller than in the measured structure from which it began. The calculation leaves out thermal and zero-point expansion."]}, "run_times": {"this_property": ["r²SCAN+rVV10 single point with band energies, 6 runs (140 atoms, 48 k-points, spin-polarised): from 3.4 min (bands at 1 k-point) to 17 min (bands at 320 k-points) on 16 vCPUs (AMD EPYC), summing to 52 min.", "BoltzTraP2, band interpolation and Boltzmann transport (140 atoms, 20 bands, 459 irreducible k-points): 4 s on 4 vCPUs (AMD EPYC).", "Together these used 14 vCPU-hours."]}}